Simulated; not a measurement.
{"formula": "V2Ni8Rh", "space_group": "C2/m", "property": "magnetic ground state among collinear orders", "method": {"name": "r²SCAN", "program": "dft", "known_error": "On metals of V to Ni other than oxides and halides in our tests, it told rightly whether a magnet has a net moment or is an antiferromagnet in 82 of 96, made strong magnets' net moments 14% too large on average, and gave moments to 13 of 22 that have no magnetic order. Its competing phases and elements may have used any of our builds. Put on one zero, their energies agreed within 0.13 meV per atom in nine of ten, but about one magnetic run in fifty ended in another state."}, "notes": ["The moments are spins alone, and a site's is that within a sphere whose radius is about 0.4 of its atom's shortest bond.", "A label such as Ni1 counts that element's sites, in the structure's order.", "Moments that are too large can reverse the polarisation's sign, as they do in iron.", "In our tests r²SCAN made most magnetic metals' net moments too large, a few by over half. A weak moment can be several times too large, and even a large one may not be real."], "caution": "Some of these results are doubtful; see the notes after them.", "values": {"magnetic_order": "ferromagnetic", "kind_of_order_is_decided_in_this_method": true, "net_moment_μB_per_formula_unit": 2.72, "magnetisation_T": 0.26, "site_moments_μB": {"V": -0.24, "Ni1": 0.43, "Ni2": 0.36, "Ni3": 0.32, "Ni4": 0.56, "Rh": 0.23}, "spin_polarisation_at_fermi_level_percent": -30, "list_of_orders": [{"order": "parallel spins", "energy_meV_per_magnetic_atom": 0}, {"order": "spins opposed in none of the Ni2–V pairs at 2.46 Å, all of the Ni2–Ni2 pairs at 2.48 Å and none of the Ni1–Ni1 pairs at 3.52 Å (0.2 to 0.5 μB on only 3/4 of the Ni)", "energy_meV_per_magnetic_atom": 7.3}, {"order": "spins opposed in all of the Ni2–V pairs at 2.46 Å and none of the Ni2–Ni2 pairs at 2.48 Å (0.1 μB on V, 0.2 μB on only half of the Ni and 0.1 μB on Rh)", "energy_meV_per_magnetic_atom": 10.2}]}, "structure": {"cell": {"a": 12.809, "b": 3.519, "c": 5.644, "beta": 105.75}, "sites": [["V", "4i", 0.3609, 0, 0.8122], ["Ni", "4i", 0.0895, 0, 0.4582], ["Ni", "4i", 0.1836, 0, 0.9038], ["Ni", "4i", 0.2695, 0, 0.366], ["Ni", "4i", 0.4513, 0, 0.2744], ["Rh", "2a", 0, 0, 0]], "relaxed_in": "r²SCAN", "starting_structure": "a calculated one from the Alexandria database"}, "ground_state": {"method": "r²SCAN", "program": "dft", "energy_above_hull_meV_per_atom": 33}, "notes_on_the_results": {"notes": ["By their coarse meshes of k-points, the list's energies can be several meV off.", "The polarisation is averaged over about 0.1 eV, and is negative since it favours the minority spin.", "This is the lowest state found from 58 collinear starts. The list's distances and energies, per Ni, are from rougher runs with fewer k-points, on the structure relaxed from parallel spins. With the two compared states relaxed and with the full k-points, the best other state lies 6.9 meV per Ni higher. The list leaves out further states, from +10.7 up."]}}